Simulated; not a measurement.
{"series": "on several surfaces: Ni(acac)₂ binds at X–H and loses acac as Hacac", "what_changes": "the surface", "about": "These values are gathered from the members' own records, and the series may have further members that aren't given here. A pair of members is compared in the methods that have both. The methods disagree on it if two put it in opposite orders, each by more than any stated margin, and it's otherwise too close to tell if one is within that margin. Signs are counted likewise. A percentage is null where the mean size is within the margin. Agreement between methods doesn't show that they're right.", "quantities": [{"quantity": "the barrier from the lowest earlier minimum on the surface to the saddle, in eV", "methods_and_checks": [{"for": ["Si(100)-(2×1), with one H on each dimer atom"], "about": "Plane-wave PAW DFT on slabs in the DFT code, with no zero-point terms. A learned potential proposed the structures, r²SCAN+rVV10 converged them, and any other method is a single point on those. This sort of step hasn't been checked against measurements. Where 17 of our saddles' energies from the gas were set against experiments, mostly for small molecules on silicon and metals, r²SCAN+rVV10 was off by 0.38 eV on average (70% of their mean size), and too low in 16. On the same structures the error was 0.30 eV (55%) in rev-vdW-DF2, 0.28 eV (51%) in RPBE. RPBE has no dispersion term, so can put a state that dispersion binds, as it does a large adsorbed molecule, far too high. The methods' agreement is therefore also counted without it. A value “on a cluster” is a hybrid's on the slab, corrected to the named method on a cluster that is cut from it, and so isn't independent of that hybrid's."}, {"for": ["hydroxylated monoclinic HfO₂(-111), with 2.3 terminal OH and 2.3 bridging OH per nm²", "hydroxylated α-Al₂O₃(0001), with 15.3 bridging OH per nm²", "α-cristobalite SiO₂(101) with 4.9 single silanols per nm²", "β-Si₃N₄(0001) with 6.0 NH₂ and 6.0 NH per nm²"], "about": "Plane-wave PAW DFT on slabs in the DFT code, with no zero-point terms. A learned potential proposed the structures, r²SCAN+rVV10 converged them, and any other method is a single point on those. This sort of step missed our check against measurements. Against 4 measured apparent activation energies, of silanes with silica's OH and of water with Al–CH₃, with zero-point terms added, r²SCAN+rVV10 was off by 0.27 eV on average (31% of their mean size), and too low in 2. On the same structures the error was 0.26 eV (30%) in HSE06-D3(BJ), 0.28 eV (33%) in rev-vdW-DF2, 0.48 eV (56%) in RPBE. Of 5 differences over 0.3 eV between those cases, r²SCAN+rVV10 had the right sign in 3, and was off by 0.45 eV (55%) on average. One reference was measured in supercritical CO₂, and one is our slope through two measured rates. No barrier of a metal precursor, or on a nitride, was checked. As a rough test of energies, one molecule's ligand exchanges in r²SCAN+rVV10 released this share of a whole cycle's measured heat, which includes the film's condensation: 72% for Al₂O₃. RPBE has no dispersion term, so can put a state that dispersion binds, as it does a large adsorbed molecule, far too high. The methods' agreement is therefore also counted without it."}], "members": [{"member": "Si(100)-(2×1), with one H on each dimer atom", "note": "Its own record lists a doubt.", "r²SCAN+rVV10": 1.14, "HSE06-D3(BJ)": 1.42, "rev-vdW-DF2": 1.04, "RPBE": 1.43}, {"member": "hydroxylated monoclinic HfO₂(-111), with 2.3 terminal OH and 2.3 bridging OH per nm²", "note": "Its own record lists a doubt.", "r²SCAN+rVV10": 0.73, "HSE06-D3(BJ)": 0.72, "rev-vdW-DF2": 0.69, "RPBE": 0.7, "ωB97M-V": 0.67}, {"member": "hydroxylated α-Al₂O₃(0001), with 15.3 bridging OH per nm²", "note": "Its own record lists a doubt.", "r²SCAN+rVV10": 0.95, "HSE06-D3(BJ)": 0.83, "rev-vdW-DF2": 1.71, "RPBE": 1.63, "ωB97M-V": 0.75}, {"member": "α-cristobalite SiO₂(101) with 4.9 single silanols per nm²", "note": "Its own record lists a doubt.", "r²SCAN+rVV10": 1.05, "HSE06-D3(BJ)": 0.87, "rev-vdW-DF2": 1.17, "RPBE": 1.12, "ωB97M-V": 0.95}, {"member": "β-Si₃N₄(0001) with 6.0 NH₂ and 6.0 NH per nm²", "note": "Its own record lists a doubt. Its largest rise ends at a product far above its lowest.", "r²SCAN+rVV10": 1.85, "HSE06-D3(BJ)": 1.86, "rev-vdW-DF2": 1.69, "RPBE": 1.63, "ωB97M-V": 1.85}], "agreement": {"margin": 0.03, "all methods but RPBE": {"on_each_member's_sign": {"agree": 5, "disagree": 0}, "on_each_pair's_order": {"agree": 6, "disagree": 3, "too_close_to_tell": 1}}, "all methods": {"on_each_member's_sign": {"agree": 5, "disagree": 0}, "on_each_pair's_order": {"agree": 6, "disagree": 3, "too_close_to_tell": 1}}, "HSE06-D3(BJ) against r²SCAN+rVV10": {"on_each_member's_sign": {"agree": 5, "disagree": 0}, "on_each_pair's_order": {"agree": 10, "disagree": 0}, "mean_difference": -0.004, "mean_absolute_difference_as_percent_of_the_mean_size": 10.5, "mean_absolute_difference_in_changes_between_members_as_percent_of_their_mean_size": 43.2}, "rev-vdW-DF2 against r²SCAN+rVV10": {"on_each_member's_sign": {"agree": 5, "disagree": 0}, "on_each_pair's_order": {"agree": 6, "disagree": 3, "too_close_to_tell": 1}, "mean_difference": 0.116, "mean_absolute_difference_as_percent_of_the_mean_size": 20.6, "mean_absolute_difference_in_changes_between_members_as_percent_of_their_mean_size": 84.8}, "ωB97M-V against r²SCAN+rVV10": {"on_each_member's_sign": {"agree": 4, "disagree": 0}, "on_each_pair's_order": {"agree": 6, "disagree": 0}, "mean_difference": -0.09, "mean_absolute_difference_as_percent_of_the_mean_size": 7.9, "mean_absolute_difference_in_changes_between_members_as_percent_of_their_mean_size": 18.5}, "RPBE against r²SCAN+rVV10": {"on_each_member's_sign": {"agree": 5, "disagree": 0}, "on_each_pair's_order": {"agree": 7, "disagree": 2, "too_close_to_tell": 1}, "mean_difference": 0.158, "mean_absolute_difference_as_percent_of_the_mean_size": 22.6, "mean_absolute_difference_in_changes_between_members_as_percent_of_their_mean_size": 87.2}}}, {"quantity": "the largest rise on the whole way from the reactants to the products, any desorption included, in eV", "methods_and_checks": [{"for": ["Si(100)-(2×1), with one H on each dimer atom"], "about": "Plane-wave PAW DFT on slabs in the DFT code, with no zero-point terms. A learned potential proposed the structures, r²SCAN+rVV10 converged them, and any other method is a single point on those. This sort of step hasn't been checked against measurements. Where 17 of our saddles' energies from the gas were set against experiments, mostly for small molecules on silicon and metals, r²SCAN+rVV10 was off by 0.38 eV on average (70% of their mean size), and too low in 16. On the same structures the error was 0.30 eV (55%) in rev-vdW-DF2, 0.28 eV (51%) in RPBE. RPBE has no dispersion term, so can put a state that dispersion binds, as it does a large adsorbed molecule, far too high. The methods' agreement is therefore also counted without it. A value “on a cluster” is a hybrid's on the slab, corrected to the named method on a cluster that is cut from it, and so isn't independent of that hybrid's."}, {"for": ["hydroxylated monoclinic HfO₂(-111), with 2.3 terminal OH and 2.3 bridging OH per nm²", "hydroxylated α-Al₂O₃(0001), with 15.3 bridging OH per nm²", "α-cristobalite SiO₂(101) with 4.9 single silanols per nm²", "β-Si₃N₄(0001) with 6.0 NH₂ and 6.0 NH per nm²"], "about": "Plane-wave PAW DFT on slabs in the DFT code, with no zero-point terms. A learned potential proposed the structures, r²SCAN+rVV10 converged them, and any other method is a single point on those. This sort of step missed our check against measurements. Against 4 measured apparent activation energies, of silanes with silica's OH and of water with Al–CH₃, with zero-point terms added, r²SCAN+rVV10 was off by 0.27 eV on average (31% of their mean size), and too low in 2. On the same structures the error was 0.26 eV (30%) in HSE06-D3(BJ), 0.28 eV (33%) in rev-vdW-DF2, 0.48 eV (56%) in RPBE. Of 5 differences over 0.3 eV between those cases, r²SCAN+rVV10 had the right sign in 3, and was off by 0.45 eV (55%) on average. One reference was measured in supercritical CO₂, and one is our slope through two measured rates. No barrier of a metal precursor, or on a nitride, was checked. As a rough test of energies, one molecule's ligand exchanges in r²SCAN+rVV10 released this share of a whole cycle's measured heat, which includes the film's condensation: 72% for Al₂O₃. RPBE has no dispersion term, so can put a state that dispersion binds, as it does a large adsorbed molecule, far too high. The methods' agreement is therefore also counted without it."}], "members": [{"member": "Si(100)-(2×1), with one H on each dimer atom", "note": "Its own record lists a doubt.", "r²SCAN+rVV10": 1.42, "HSE06-D3(BJ)": 1.56, "rev-vdW-DF2": 1.14, "RPBE": 1.88}, {"member": "hydroxylated monoclinic HfO₂(-111), with 2.3 terminal OH and 2.3 bridging OH per nm²", "note": "Its own record lists a doubt.", "r²SCAN+rVV10": 1.75, "HSE06-D3(BJ)": 1.68, "rev-vdW-DF2": 1.34, "RPBE": 1.39, "ωB97M-V": 1.78}, {"member": "hydroxylated α-Al₂O₃(0001), with 15.3 bridging OH per nm²", "note": "Its own record lists a doubt.", "r²SCAN+rVV10": 1.83, "HSE06-D3(BJ)": 1.6, "rev-vdW-DF2": 2.33, "RPBE": 2.18, "ωB97M-V": 1.67}, {"member": "α-cristobalite SiO₂(101) with 4.9 single silanols per nm²", "note": "Its own record lists a doubt.", "r²SCAN+rVV10": 1.52, "HSE06-D3(BJ)": 1.17, "rev-vdW-DF2": 2.03, "RPBE": 1.3, "ωB97M-V": 1.24}, {"member": "β-Si₃N₄(0001) with 6.0 NH₂ and 6.0 NH per nm²", "note": "Its own record lists a doubt. Its largest rise ends at a product far above its lowest.", "r²SCAN+rVV10": 2.33, "HSE06-D3(BJ)": 2.25, "rev-vdW-DF2": 1.82, "RPBE": 2.41, "ωB97M-V": 2.41}], "agreement": {"margin": 0.03, "all methods but RPBE": {"on_each_member's_sign": {"agree": 5, "disagree": 0}, "on_each_pair's_order": {"agree": 5, "disagree": 5}}, "all methods": {"on_each_member's_sign": {"agree": 5, "disagree": 0}, "on_each_pair's_order": {"agree": 4, "disagree": 6}}, "HSE06-D3(BJ) against r²SCAN+rVV10": {"on_each_member's_sign": {"agree": 5, "disagree": 0}, "on_each_pair's_order": {"agree": 8, "disagree": 2}, "mean_difference": -0.118, "mean_absolute_difference_as_percent_of_the_mean_size": 9.8, "mean_absolute_difference_in_changes_between_members_as_percent_of_their_mean_size": 53.5}, "rev-vdW-DF2 against r²SCAN+rVV10": {"on_each_member's_sign": {"agree": 5, "disagree": 0}, "on_each_pair's_order": {"agree": 7, "disagree": 3}, "mean_difference": -0.038, "mean_absolute_difference_as_percent_of_the_mean_size": 25.0, "mean_absolute_difference_in_changes_between_members_as_percent_of_their_mean_size": 138.5}, "ωB97M-V against r²SCAN+rVV10": {"on_each_member's_sign": {"agree": 4, "disagree": 0}, "on_each_pair's_order": {"agree": 5, "disagree": 1}, "mean_difference": -0.0825, "mean_absolute_difference_as_percent_of_the_mean_size": 7.4, "mean_absolute_difference_in_changes_between_members_as_percent_of_their_mean_size": 50.6}, "RPBE against r²SCAN+rVV10": {"on_each_member's_sign": {"agree": 5, "disagree": 0}, "on_each_pair's_order": {"agree": 8, "disagree": 2}, "mean_difference": 0.062, "mean_absolute_difference_as_percent_of_the_mean_size": 16.6, "mean_absolute_difference_in_changes_between_members_as_percent_of_their_mean_size": 103.8}}}, {"quantity": "the saddle's energy from the gas, in eV", "methods_and_checks": [{"for": ["Si(100)-(2×1), with one H on each dimer atom"], "about": "Plane-wave PAW DFT on slabs in the DFT code, with no zero-point terms. A learned potential proposed the structures, r²SCAN+rVV10 converged them, and any other method is a single point on those. This sort of step hasn't been checked against measurements. Where 17 of our saddles' energies from the gas were set against experiments, mostly for small molecules on silicon and metals, r²SCAN+rVV10 was off by 0.38 eV on average (70% of their mean size), and too low in 16. On the same structures the error was 0.30 eV (55%) in rev-vdW-DF2, 0.28 eV (51%) in RPBE. RPBE has no dispersion term, so can put a state that dispersion binds, as it does a large adsorbed molecule, far too high. The methods' agreement is therefore also counted without it. A value “on a cluster” is a hybrid's on the slab, corrected to the named method on a cluster that is cut from it, and so isn't independent of that hybrid's."}, {"for": ["hydroxylated monoclinic HfO₂(-111), with 2.3 terminal OH and 2.3 bridging OH per nm²", "hydroxylated α-Al₂O₃(0001), with 15.3 bridging OH per nm²", "α-cristobalite SiO₂(101) with 4.9 single silanols per nm²", "β-Si₃N₄(0001) with 6.0 NH₂ and 6.0 NH per nm²"], "about": "Plane-wave PAW DFT on slabs in the DFT code, with no zero-point terms. A learned potential proposed the structures, r²SCAN+rVV10 converged them, and any other method is a single point on those. This sort of step missed our check against measurements. Against 4 measured apparent activation energies, of silanes with silica's OH and of water with Al–CH₃, with zero-point terms added, r²SCAN+rVV10 was off by 0.27 eV on average (31% of their mean size), and too low in 2. On the same structures the error was 0.26 eV (30%) in HSE06-D3(BJ), 0.28 eV (33%) in rev-vdW-DF2, 0.48 eV (56%) in RPBE. Of 5 differences over 0.3 eV between those cases, r²SCAN+rVV10 had the right sign in 3, and was off by 0.45 eV (55%) on average. One reference was measured in supercritical CO₂, and one is our slope through two measured rates. No barrier of a metal precursor, or on a nitride, was checked. As a rough test of energies, one molecule's ligand exchanges in r²SCAN+rVV10 released this share of a whole cycle's measured heat, which includes the film's condensation: 72% for Al₂O₃. RPBE has no dispersion term, so can put a state that dispersion binds, as it does a large adsorbed molecule, far too high. The methods' agreement is therefore also counted without it."}], "members": [{"member": "Si(100)-(2×1), with one H on each dimer atom", "note": "Its own record lists a doubt.", "r²SCAN+rVV10": 0.46, "HSE06-D3(BJ)": 0.58, "rev-vdW-DF2": 0.38, "RPBE": 1.88, "ωB97M-V on a cluster": 0.82}, {"member": "hydroxylated monoclinic HfO₂(-111), with 2.3 terminal OH and 2.3 bridging OH per nm²", "note": "Its own record lists a doubt.", "r²SCAN+rVV10": -1.57, "HSE06-D3(BJ)": -1.91, "rev-vdW-DF2": -0.4, "RPBE": 1.29, "ωB97M-V": -1.98}, {"member": "hydroxylated α-Al₂O₃(0001), with 15.3 bridging OH per nm²", "note": "Its own record lists a doubt.", "r²SCAN+rVV10": -0.69, "HSE06-D3(BJ)": -1.02, "rev-vdW-DF2": 0.29, "RPBE": 2.18, "ωB97M-V": -1.04}, {"member": "α-cristobalite SiO₂(101) with 4.9 single silanols per nm²", "note": "Its own record lists a doubt.", "r²SCAN+rVV10": -0.34, "HSE06-D3(BJ)": -0.58, "rev-vdW-DF2": -0.07, "RPBE": 1.3, "ωB97M-V": -0.47}, {"member": "β-Si₃N₄(0001) with 6.0 NH₂ and 6.0 NH per nm²", "note": "Its own record lists a doubt. Its largest rise ends at a product far above its lowest.", "r²SCAN+rVV10": 0.57, "HSE06-D3(BJ)": 0.25, "rev-vdW-DF2": 1.28, "RPBE": 2.41, "ωB97M-V": 0.23}], "agreement": {"margin": 0.03, "all methods but RPBE and ωB97M-V on a cluster": {"on_each_member's_sign": {"agree": 4, "disagree": 1}, "on_each_pair's_order": {"agree": 8, "disagree": 2}}, "all methods": {"on_each_member's_sign": {"agree": 2, "disagree": 3}, "on_each_pair's_order": {"agree": 6, "disagree": 3, "too_close_to_tell": 1}}, "HSE06-D3(BJ) against r²SCAN+rVV10": {"on_each_member's_sign": {"agree": 5, "disagree": 0}, "on_each_pair's_order": {"agree": 9, "disagree": 1}, "mean_difference": -0.222, "mean_absolute_difference_as_percent_of_the_mean_size": 37.2, "mean_absolute_difference_in_changes_between_members_as_percent_of_their_mean_size": 18.6}, "rev-vdW-DF2 against r²SCAN+rVV10": {"on_each_member's_sign": {"agree": 4, "disagree": 1}, "on_each_pair's_order": {"agree": 9, "disagree": 1}, "mean_difference": 0.61, "mean_absolute_difference_as_percent_of_the_mean_size": 88.4, "mean_absolute_difference_in_changes_between_members_as_percent_of_their_mean_size": 59.1}, "ωB97M-V against r²SCAN+rVV10": {"on_each_member's_sign": {"agree": 4, "disagree": 0}, "on_each_pair's_order": {"agree": 6, "disagree": 0}, "mean_difference": -0.307, "mean_absolute_difference_as_percent_of_the_mean_size": 38.8, "mean_absolute_difference_in_changes_between_members_as_percent_of_their_mean_size": 12.6}, "RPBE against r²SCAN+rVV10": {"on_each_member's_sign": {"agree": 2, "disagree": 3}, "on_each_pair's_order": {"agree": 7, "disagree": 2, "too_close_to_tell": 1}, "mean_difference": 2.13, "mean_absolute_difference_as_percent_of_the_mean_size": 292.8, "mean_absolute_difference_in_changes_between_members_as_percent_of_their_mean_size": 75.9}}}, {"quantity": "the adsorption energy, in eV", "methods_and_checks": [{"for": ["Si(100)-(2×1), with one H on each dimer atom"], "about": "Plane-wave PAW DFT on slabs in the DFT code, with no zero-point terms. A learned potential proposed the structures, r²SCAN+rVV10 converged them, and any other method is a single point on those. This sort of step hasn't been checked against measurements. Where 17 of our saddles' energies from the gas were set against experiments, mostly for small molecules on silicon and metals, r²SCAN+rVV10 was off by 0.38 eV on average (70% of their mean size), and too low in 16. On the same structures the error was 0.30 eV (55%) in rev-vdW-DF2, 0.28 eV (51%) in RPBE. RPBE has no dispersion term, so can put a state that dispersion binds, as it does a large adsorbed molecule, far too high. The methods' agreement is therefore also counted without it. A value “on a cluster” is a hybrid's on the slab, corrected to the named method on a cluster that is cut from it, and so isn't independent of that hybrid's."}, {"for": ["hydroxylated monoclinic HfO₂(-111), with 2.3 terminal OH and 2.3 bridging OH per nm²", "hydroxylated α-Al₂O₃(0001), with 15.3 bridging OH per nm²", "α-cristobalite SiO₂(101) with 4.9 single silanols per nm²", "β-Si₃N₄(0001) with 6.0 NH₂ and 6.0 NH per nm²"], "about": "Plane-wave PAW DFT on slabs in the DFT code, with no zero-point terms. A learned potential proposed the structures, r²SCAN+rVV10 converged them, and any other method is a single point on those. This sort of step missed our check against measurements. Against 4 measured apparent activation energies, of silanes with silica's OH and of water with Al–CH₃, with zero-point terms added, r²SCAN+rVV10 was off by 0.27 eV on average (31% of their mean size), and too low in 2. On the same structures the error was 0.26 eV (30%) in HSE06-D3(BJ), 0.28 eV (33%) in rev-vdW-DF2, 0.48 eV (56%) in RPBE. Of 5 differences over 0.3 eV between those cases, r²SCAN+rVV10 had the right sign in 3, and was off by 0.45 eV (55%) on average. One reference was measured in supercritical CO₂, and one is our slope through two measured rates. No barrier of a metal precursor, or on a nitride, was checked. As a rough test of energies, one molecule's ligand exchanges in r²SCAN+rVV10 released this share of a whole cycle's measured heat, which includes the film's condensation: 72% for Al₂O₃. RPBE has no dispersion term, so can put a state that dispersion binds, as it does a large adsorbed molecule, far too high. The methods' agreement is therefore also counted without it."}], "members": [{"member": "Si(100)-(2×1), with one H on each dimer atom", "note": "Its own record lists a doubt.", "r²SCAN+rVV10": -0.67, "HSE06-D3(BJ)": -0.84, "rev-vdW-DF2": -0.66, "RPBE": 0.45}, {"member": "hydroxylated monoclinic HfO₂(-111), with 2.3 terminal OH and 2.3 bridging OH per nm²", "note": "Its own record lists a doubt.", "r²SCAN+rVV10": -2.3, "HSE06-D3(BJ)": -2.64, "rev-vdW-DF2": -1.09, "RPBE": 0.6, "ωB97M-V": -2.65}, {"member": "hydroxylated α-Al₂O₃(0001), with 15.3 bridging OH per nm²", "note": "Its own record lists a doubt.", "r²SCAN+rVV10": -1.64, "HSE06-D3(BJ)": -1.85, "rev-vdW-DF2": -1.42, "RPBE": 0.56, "ωB97M-V": -1.79}, {"member": "α-cristobalite SiO₂(101) with 4.9 single silanols per nm²", "note": "Its own record lists a doubt.", "r²SCAN+rVV10": -1.39, "HSE06-D3(BJ)": -1.45, "rev-vdW-DF2": -1.24, "RPBE": 0.18, "ωB97M-V": -1.43}, {"member": "β-Si₃N₄(0001) with 6.0 NH₂ and 6.0 NH per nm²", "note": "Its own record lists a doubt. Its largest rise ends at a product far above its lowest.", "r²SCAN+rVV10": -1.29, "HSE06-D3(BJ)": -1.61, "rev-vdW-DF2": -0.41, "RPBE": 0.78, "ωB97M-V": -1.62}], "agreement": {"margin": 0.03, "all methods but RPBE": {"on_each_member's_sign": {"agree": 5, "disagree": 0}, "on_each_pair's_order": {"agree": 6, "disagree": 4}}, "all methods": {"on_each_member's_sign": {"agree": 0, "disagree": 5}, "on_each_pair's_order": {"agree": 3, "disagree": 7}}, "HSE06-D3(BJ) against r²SCAN+rVV10": {"on_each_member's_sign": {"agree": 5, "disagree": 0}, "on_each_pair's_order": {"agree": 9, "disagree": 1}, "mean_difference": -0.22, "mean_absolute_difference_as_percent_of_the_mean_size": 15.1, "mean_absolute_difference_in_changes_between_members_as_percent_of_their_mean_size": 19.7}, "rev-vdW-DF2 against r²SCAN+rVV10": {"on_each_member's_sign": {"agree": 5, "disagree": 0}, "on_each_pair's_order": {"agree": 7, "disagree": 3}, "mean_difference": 0.494, "mean_absolute_difference_as_percent_of_the_mean_size": 33.9, "mean_absolute_difference_in_changes_between_members_as_percent_of_their_mean_size": 86.7}, "ωB97M-V against r²SCAN+rVV10": {"on_each_member's_sign": {"agree": 4, "disagree": 0}, "on_each_pair's_order": {"agree": 5, "disagree": 1}, "mean_difference": -0.218, "mean_absolute_difference_as_percent_of_the_mean_size": 13.1, "mean_absolute_difference_in_changes_between_members_as_percent_of_their_mean_size": 33.8}, "RPBE against r²SCAN+rVV10": {"on_each_member's_sign": {"agree": 0, "disagree": 5}, "on_each_pair's_order": {"agree": 4, "disagree": 6}, "mean_difference": 1.97, "mean_absolute_difference_as_percent_of_the_mean_size": 135.3, "mean_absolute_difference_in_changes_between_members_as_percent_of_their_mean_size": 116.1}}}, {"quantity": "the reaction energy, in eV", "methods_and_checks": [{"for": ["Si(100)-(2×1), with one H on each dimer atom"], "about": "Plane-wave PAW DFT on slabs in the DFT code, with no zero-point terms. A learned potential proposed the structures, r²SCAN+rVV10 converged them, and any other method is a single point on those. This sort of step hasn't been checked against measurements. Where 17 of our saddles' energies from the gas were set against experiments, mostly for small molecules on silicon and metals, r²SCAN+rVV10 was off by 0.38 eV on average (70% of their mean size), and too low in 16. On the same structures the error was 0.30 eV (55%) in rev-vdW-DF2, 0.28 eV (51%) in RPBE. RPBE has no dispersion term, so can put a state that dispersion binds, as it does a large adsorbed molecule, far too high. The methods' agreement is therefore also counted without it. A value “on a cluster” is a hybrid's on the slab, corrected to the named method on a cluster that is cut from it, and so isn't independent of that hybrid's."}, {"for": ["hydroxylated monoclinic HfO₂(-111), with 2.3 terminal OH and 2.3 bridging OH per nm²", "hydroxylated α-Al₂O₃(0001), with 15.3 bridging OH per nm²", "α-cristobalite SiO₂(101) with 4.9 single silanols per nm²", "β-Si₃N₄(0001) with 6.0 NH₂ and 6.0 NH per nm²"], "about": "Plane-wave PAW DFT on slabs in the DFT code, with no zero-point terms. A learned potential proposed the structures, r²SCAN+rVV10 converged them, and any other method is a single point on those. This sort of step missed our check against measurements. Against 4 measured apparent activation energies, of silanes with silica's OH and of water with Al–CH₃, with zero-point terms added, r²SCAN+rVV10 was off by 0.27 eV on average (31% of their mean size), and too low in 2. On the same structures the error was 0.26 eV (30%) in HSE06-D3(BJ), 0.28 eV (33%) in rev-vdW-DF2, 0.48 eV (56%) in RPBE. Of 5 differences over 0.3 eV between those cases, r²SCAN+rVV10 had the right sign in 3, and was off by 0.45 eV (55%) on average. One reference was measured in supercritical CO₂, and one is our slope through two measured rates. No barrier of a metal precursor, or on a nitride, was checked. As a rough test of energies, one molecule's ligand exchanges in r²SCAN+rVV10 released this share of a whole cycle's measured heat, which includes the film's condensation: 72% for Al₂O₃. RPBE has no dispersion term, so can put a state that dispersion binds, as it does a large adsorbed molecule, far too high. The methods' agreement is therefore also counted without it."}], "members": [{"member": "Si(100)-(2×1), with one H on each dimer atom", "note": "Its own record lists a doubt.", "r²SCAN+rVV10": 0.75, "HSE06-D3(BJ)": 0.73, "rev-vdW-DF2": 0.47, "RPBE": 1.01}, {"member": "hydroxylated monoclinic HfO₂(-111), with 2.3 terminal OH and 2.3 bridging OH per nm²", "note": "Its own record lists a doubt.", "r²SCAN+rVV10": -0.55, "HSE06-D3(BJ)": -0.95, "rev-vdW-DF2": 0.25, "RPBE": 0.7, "ωB97M-V": -0.86}, {"member": "hydroxylated α-Al₂O₃(0001), with 15.3 bridging OH per nm²", "note": "Its own record lists a doubt.", "r²SCAN+rVV10": 0.0, "HSE06-D3(BJ)": -0.43, "rev-vdW-DF2": 0.72, "RPBE": 1.36, "ωB97M-V": -0.32}, {"member": "α-cristobalite SiO₂(101) with 4.9 single silanols per nm²", "note": "Its own record lists a doubt.", "r²SCAN+rVV10": 0.13, "HSE06-D3(BJ)": -0.28, "rev-vdW-DF2": 0.8, "RPBE": 0.98, "ωB97M-V": -0.18}, {"member": "β-Si₃N₄(0001) with 6.0 NH₂ and 6.0 NH per nm²", "note": "Its own record lists a doubt. Its largest rise ends at a product far above its lowest.", "r²SCAN+rVV10": -0.01, "HSE06-D3(BJ)": -0.37, "rev-vdW-DF2": 0.68, "RPBE": 1.23, "ωB97M-V": -0.29}], "agreement": {"margin": 0.03, "all methods but RPBE": {"on_each_member's_sign": {"agree": 1, "disagree": 4}, "on_each_pair's_order": {"agree": 6, "disagree": 4}}, "all methods": {"on_each_member's_sign": {"agree": 1, "disagree": 4}, "on_each_pair's_order": {"agree": 4, "disagree": 6}}, "HSE06-D3(BJ) against r²SCAN+rVV10": {"on_each_member's_sign": {"agree": 2, "disagree": 1, "too_close_to_tell": 2}, "on_each_pair's_order": {"agree": 9, "disagree": 0, "too_close_to_tell": 1}, "mean_difference": -0.324, "mean_absolute_difference_as_percent_of_the_mean_size": 112.5, "mean_absolute_difference_in_changes_between_members_as_percent_of_their_mean_size": 31.8}, "rev-vdW-DF2 against r²SCAN+rVV10": {"on_each_member's_sign": {"agree": 2, "disagree": 1, "too_close_to_tell": 2}, "on_each_pair's_order": {"agree": 6, "disagree": 3, "too_close_to_tell": 1}, "mean_difference": 0.52, "mean_absolute_difference_as_percent_of_the_mean_size": 219.4, "mean_absolute_difference_in_changes_between_members_as_percent_of_their_mean_size": 80.7}, "ωB97M-V against r²SCAN+rVV10": {"on_each_member's_sign": {"agree": 1, "disagree": 1, "too_close_to_tell": 2}, "on_each_pair's_order": {"agree": 5, "disagree": 0, "too_close_to_tell": 1}, "mean_difference": -0.305, "mean_absolute_difference_as_percent_of_the_mean_size": 176.8, "mean_absolute_difference_in_changes_between_members_as_percent_of_their_mean_size": 5.9}, "RPBE against r²SCAN+rVV10": {"on_each_member's_sign": {"agree": 2, "disagree": 1, "too_close_to_tell": 2}, "on_each_pair's_order": {"agree": 4, "disagree": 4, "too_close_to_tell": 2}, "mean_difference": 0.992, "mean_absolute_difference_as_percent_of_the_mean_size": 344.4, "mean_absolute_difference_in_changes_between_members_as_percent_of_their_mean_size": 94.9}}}]}